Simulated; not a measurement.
{"formula": "TaCoIrZn", "space_group": "F-43m", "property": "magnetic moments under pressure", "method": {"name": "r²SCAN, from cells of slightly less and more volume with the shape and atoms relaxed, at 0 K", "program": "dft", "known_error": "In our tests of r²SCAN on three strongly magnetic metals, the net moment's fall with pressure was within 12% of the measured one in two of them, but three times too small in YFe₂, and in 29 crystals whose d ln m/d ln V was 1 or more, another meta-GGA found no magnetic order in half, and typically differed by a factor of two in the rest."}, "notes": ["The values leave out spin–orbit coupling."], "caution": "The crystal's structure or ground state is in some doubt; see the notes after the results.", "structure": {"cell": {"a": 6.087}, "sites": [["Ta", "4a", 0, 0, 0], ["Co", "4c", 0.25, 0.25, 0.25], ["Ir", "4d", 0.75, 0.75, 0.75], ["Zn", "4b", 0.5, 0.5, 0.5]], "relaxed_in": "r²SCAN", "starting_structure": "a calculated one from the Alexandria database"}, "values": {"log_moment_slope_with_log_volume": 1.15, "hydrostatic_bulk_modulus_GPa": 230}, "ground_state": {"method": "r²SCAN", "program": "dft", "energy_above_hull_meV_per_atom": 0, "magnetic_order": "antiferromagnetic"}, "notes_on_the_results": {"notes": ["With 2% less and more volume (steps of 0.02 in ln V), and the shape and atoms relaxed, in the same magnetic order, the pressure changes by +4.80 and −4.38 GPa, which is a bulk modulus of 230 GPa.", "The integral of the spin density's size, which is 0.49 μB per atom, changes by −2.31% when squeezed and by +2.29% when stretched, so d ln m/d ln V is 1.15.", "The remaining notes are on the crystal's structure and ground state.", "The crystal's relaxation moved far from the starting structure.", "The crystal's relaxation began in space group I-4m2 with 4 atoms in the primitive cell, and ended within 0.03 Å of the higher symmetry of space group F-43m.", "Only some starts reach its moments, and DFT often gives such a metal moments that the real one lacks, so this one's may not be real."]}, "run_times": {"this_property": ["r²SCAN relaxation in a fixed cell, 5 runs (8 atoms, 768 k-points, spin-polarised, 1 step): 14 to 27 s each on 16 vCPUs, summing to 91 s."]}}